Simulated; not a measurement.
{"formula": "Fr3Pu2Cl8", "space_group": "P-1", "property": "magnetic ordering temperature, exchange couplings and magnons", "method": {"name": "r²SCAN+U (U = 1 eV on Pu) fit to collinear orders' energies, with a classical Monte Carlo", "program": "The DFT code and UppASD 6.0.2", "known_error": "Our tests had too few crystals with such spins to give its error."}, "notes": ["These values belong to the calculated collinear order, which may well not be the real one, and another order would have others.", "The couplings are from the energies of collinear orders, with the relaxed crystal held. 16 runs were made, in cells of up to 26 atoms. The k-meshes have 18 to 48 points.", "The Curie–Weiss temperature is much rougher than an ordering temperature, and can have the wrong sign where couplings compete.", "With the same couplings, quantum spins S would have mean-field and Curie–Weiss temperatures (S + 1)/S times as large as these classical ones.", "With a U the couplings and magnons may still be too strong. Classical spins order too low, which can hide that in the temperature.", "The remaining notes are on the crystal's structure and ground state.", "Nearly all the compounds of Fr from which the hull is built are copies of like elements' compounds, so a missing competing phase is likelier than usual.", "r²SCAN+U can choose the wrong magnetic order, or give one to a crystal that really has none."], "caution": "Some of these results are doubtful; see the notes after them.", "structure": {"cell": {"a": 7.1, "b": 8.264, "c": 10.395, "alpha": 111.15, "beta": 91.01, "gamma": 110.98}, "sites": [["Fr", "1a", 0, 0, 0], ["Fr", "2i", 0.4669, 0.8588, 0.2248], ["Pu", "2i", 0.2362, 0.4764, 0.6148], ["Cl", "2i", 0.0217, 0.714, 0.6514], ["Cl", "2i", 0.0648, 0.2499, 0.7562], ["Cl", "2i", 0.4938, 0.2841, 0.5039], ["Cl", "2i", 0.477, 0.7469, 0.8668]], "relaxed_in": "r²SCAN+U (U = 1 eV on Pu)", "starting_structure": "a guess, made by putting other elements into another crystal's structure, with its cell estimated from like compounds, by learned potentials and a fit to DFT's volumes"}, "values": {"curie_temperature_K": null}, "ground_state": {"method": "r²SCAN+U", "program": "dft", "energy_above_hull_meV_per_atom": 15, "magnetic_order": "ferromagnetic", "kind_of_order_is_decided_in_this_method": false}, "notes_on_the_results": {"notes": ["Because of the f moments of Pu, none of the figures below is given as a value.", "They are fitted to E = −Σ J e·e over pairs of unit vectors, so a positive J favours parallel spins. There are 7 couplings, out to 8.7 Å, which take in those of longer bonds. Of the couplings, 1 is too small to tell from none, and taken as none. The fit misses the energies by 0.01 meV per spin, where those energies span 66 meV per spin. The spins are Pu 5.5 μB, by the orders' net moments. Spin–orbit coupling is left out, and the functional describes the f moments of Pu badly, so what follows may be far from the truth.", "The chief couplings in meV, each with the first atom's number of such neighbours: Pu–Pu +50.5 (1 at 4.29 Å), +15.0 (1 at 4.45 Å), +0.04 (1 at 6.80 Å), −7.2 (2 at 7.10 Å), −0.02 (1 at 8.60 Å), +0.01 (1 at 8.67 Å).", "All of one atom's couplings add up to: Pu +51.1 meV.", "Cooled in UppASD, the model ends in a spiral or canted state, 0.84 meV per spin below this order. That gain is 3.2% of the cooled state's energy. In that state the Pu–Pu pairs at 4.45 Å that are parallel in this order have a mean cosine of +0.28, and the Pu–Pu pairs at 7.10 Å that are parallel in this order have a mean cosine of 0.00.", "In a classical Monte Carlo (UppASD) it is disordered even at a twenty-fifth of the 204 K of mean field, so no ordering temperature or magnons are given. Its couplings of over a twentieth of the strongest join the spins only into chains. The Curie–Weiss temperature is +198 K for these classical spins.", "The remaining notes are on the crystal's structure and ground state.", "The ground state's moments on plutonium are the spins alone, without the orbital moments that spin–orbit coupling brings. The real moments on plutonium, and their order, may be quite different, or they may vanish.", "The magnetic order is undecided, since the lowest states are too close to rank with confidence."]}, "run_times": {"this_property": ["r²SCAN+U single point, 16 runs (spin-polarised): from 50 s (13 atoms, 48 k-points) to 6.3 min (26 atoms, 24 k-points) on 16 vCPUs, summing to 43 min.", "UppASD, classical Heisenberg Monte Carlo temperature scan with the model's ground state (2 spins and 7 couplings per cell, supercells of some thousands of spins): 42 s on 16 vCPUs (AMD EPYC).", "Together these used 12 vCPU-hours."]}}